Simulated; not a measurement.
{"formula": "Zr7Bi2", "space_group": "P-62m", "property": "optical response and colour of a metal", "method": {"name": "r²SCAN", "program": "dft", "known_error": "In our tests on 21 metals, its reflectance near 633 nm missed the measured one by 4 percentage points in the median, but by 19 to 28 in copper, TiN and AuAl₂, and in an earlier test by 38 in VN."}, "notes": ["The spectrum is that of independent particles, without local fields or spin–orbit coupling. The free electrons' damping isn't calculated, but taken as 0.1 eV. The transitions between bands are smeared by 0.1 eV, and their lifetimes, which would smooth peaks and dips, are left out.", "A reflectance is a flat surface's at normal incidence, and the colour is that of its mirror reflection in daylight. They and ε are means over polarisations. The film is free-standing and has that mean ε, and the sunlight is AM1.5G. The sphere is far smaller than the wavelength, and a value for a range is a mean over photon energy.", "The lowest plasmon is taken as the first energy at which ε₁ rises through zero with an ε₂ under 2, or under 5 if that zero is sharp. The strongest peak of energy loss can lie far higher. Over 8 eV ε₁ often grazes zero, so the plasmon can be many eV wide, and another zero could have counted. Its energy hasn't been tested against measurement."], "structure": {"cell": {"a": 7.923, "c": 3.937}, "sites": [["Zr", "1a", 0, 0, 0], ["Zr", "3f", 0.4028, 0, 0], ["Zr", "3g", 0.7515, 0, 0.5], ["Bi", "2d", "1/3", "2/3", 0.5]], "relaxed_in": "r²SCAN", "starting_structure": "a calculated one from the Open Quantum Materials Database"}, "values": {"unscreened_plasma_energy_of_free_electrons_eV": 1.93, "least_unscreened_plasma_energy_over_polarisations_eV": 1.78, "polarisation_of_plasmon_and_onset": "along c", "lowest_plasmon_eV": 16.55, "interband_onset_eV": null, "reflectance_percent": {"450 nm": 48, "550 nm": 53, "633 nm": 58, "650 nm": 58}, "permittivity_at_633_nm": {"ε1": -1.5, "ε2": 24}, "interband_ε2": {"0.5 eV": 71, "0.75 eV": 55, "1 eV": 44, "1.25 eV": 34, "1.5 eV": 30, "2 eV": 23, "3 eV": 15, "5 eV": 11}, "plasmonic_quality_−ε1/ε2_at_633_nm": 0.06, "colour_CIELAB": {"L*": 78, "a*": 2, "b*": 5, "C*": 5}, "sunlight_absorbed_by_an_opaque_piece_percent": 42, "daylight_through_a_10_nm_film_percent": 23, "width_of_hyperbolic_range_eV": 0.0, "absorption_of_a_small_sphere_in_water_um2_per_um3": {"400 to 700 nm": 14, "700 to 1350 nm": 4.1}, "mean_interband_ε2_from_800_to_2500_nm": 45}, "ground_state": {"method": "r²SCAN", "program": "dft", "energy_above_hull_meV_per_atom": 67, "magnetic_order": "none"}, "notes_on_the_results": {"notes": ["The free electrons' plasma energy is 1.93 eV (1.8 across c and 2.2 along c). The plasmon is given for light polarised along c, where the crystal conducts best. That polarisation's ε₁ first rises through zero at 0.26 eV, but with an ε₂ of 90 that is too damped to count as a plasmon. The lowest zero that is sharp, or has little loss, is the plasmon at 16.55 eV.", "For light polarised along c, the ε₂ of the transitions between bands is already over 1 at 0.3 eV, the lowest energy that is looked at, so no onset is given. A clear window, in which it stays under 1 just above the plasmon, is looked for only where the plasmon lies under 5 eV.", "At 633 nm, by axis, ε is −3.4 + 25i across c and 2.4 + 22i along c. Depending on the polarisation, it reflects 60% across c and 54% along c, a contrast of 6 points.", "The absorption of a small sphere of it in water has no strong, clear peak between 0.5 and 5 eV, but rises to 47 μm² per μm³ by 5 eV. The sphere's plasmon needs ε₁ near −3.5 and a small ε₂.", "From 1.82 eV to 2.68 eV, ε₁ is negative for one polarisation and positive for another, and that is the widest of several such stretches. But to count as hyperbolic it has to be larger in size than ε₂ in both, and no such range is 0.05 eV wide. Within that stretch it comes nearest at 1.92 eV, where ε is −3.3 + 26i across c and 2.5 + 22i along c."]}, "run_times": {"this_property": ["r²SCAN single point with independent-particle optics (9 atoms, 396 k-points, 154 bands, k·p interpolation between the k-points): 2.2 min on 4 vCPUs (AMD EPYC)."]}}